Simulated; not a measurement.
{"formula": "Cs2CrBr2Cl4", "space_group": "Fmmm", "property": "electric field gradients and quadrupole couplings", "method": {"name": "r²SCAN+U+rVV10 (U = 1 eV on Cr)", "program": "dft", "known_error": "In our tests on 74 crystals, none a known magnet or with a U, 83 quadrupole couplings lay typically 10% from the measured ones, but small ones can be far off, and in four salts with nearly degenerate d orbitals Fe's Mössbauer splittings were mostly 1.6 to 3 times too large."}, "notes": ["The gradients are for atoms at rest. Vzz is the tensor's principal value of largest size. A coupling is the size of eQVzz/h, for the isotope's tabulated quadrupole moment Q (Stone, IAEA, INDC(NDS)-0833, 2021). A site's number counts its element's sites in the structure's order.", "The gradients are those of the magnetic state, whose order, uneven filling of the orbitals or slight distortion can give a site a gradient or an asymmetry that the structure's symmetry forbids. Where it makes a site's atoms differ, the largest is given. An NQR line leaves out the hyperfine field of that order, which would split it.", "The remaining notes are on the crystal's structure and ground state.", "r²SCAN+U+rVV10 can choose the wrong magnetic order, or give one to a crystal that really has none."], "caution": "Some of these results are doubtful; see the notes after them.", "values": {"sites": {"Cs": {"Vzz_1e21_V_per_m2": 1.59, "asymmetry": 0.91, "isotope": "133Cs", "quadrupole_coupling_size_MHz": 0.132, "highest_NQR_line_MHz": 0.026}, "Cr": {"Vzz_1e21_V_per_m2": -4.28, "asymmetry": 0.46, "isotope": "53Cr", "quadrupole_coupling_size_MHz": 15.5, "highest_NQR_line_MHz": 8.02}, "Br": {"Vzz_1e21_V_per_m2": -25.8, "asymmetry": 0.25, "isotope": "79Br", "quadrupole_coupling_size_MHz": 192, "highest_NQR_line_MHz": 97.1}, "Cl1": {"Vzz_1e21_V_per_m2": 10.3, "asymmetry": 0.94, "Vzz_axis": "along b (towards a neighbouring Cr)", "isotope": "35Cl", "quadrupole_coupling_size_MHz": 20.3, "highest_NQR_line_MHz": 11.5}, "Cl2": {"Vzz_1e21_V_per_m2": 12.0, "asymmetry": 0.06, "Vzz_axis": "along c (towards a neighbouring Cr)", "isotope": "35Cl", "quadrupole_coupling_size_MHz": 23.7, "highest_NQR_line_MHz": 11.9}}}, "structure": {"cell": {"a": 9.417, "b": 10.161, "c": 11.065}, "sites": [["Cs", "8f", 0.25, 0.25, 0.25], ["Cr", "4a", 0, 0, 0], ["Br", "8g", 0.2644, 0, 0], ["Cl", "8h", 0, 0.2302, 0], ["Cl", "8i", 0, 0, 0.2121]], "relaxed_in": "r²SCAN+U+rVV10 (U = 1 eV on Cr)", "starting_structure": "a calculated one from the Alexandria database"}, "ground_state": {"method": "r²SCAN+U+rVV10", "program": "dft", "energy_above_hull_meV_per_atom": 101, "magnetic_order": "ferromagnetic", "kind_of_order_is_decided_in_this_method": false}, "notes_on_the_results": {"notes": ["By Löwdin's projections, Cl1's p orbital along the axis of Vzz holds 1.69 electrons, and the two across it 1.83 each on average; Cl2's p orbital along the axis of Vzz holds 1.70 electrons, and the two across it 1.86 each on average. These counts move charge from anions to cations, so they compare only between sites with like neighbours, and to about 0.03 electron. In our tests an imbalance of under 0.2 electron followed the gradient poorly.", "At Cs, Cr and Br, a coarser mesh of k-points may change the gradient by up to a quarter, or by 0.04 × 10²¹ V/m² where it is small.", "Where the asymmetry is near 1, Vzz's sign and axis say little.", "The remaining notes are on the crystal's structure and ground state.", "The crystal's relaxation began in space group I4/mmm with 9 atoms in the primitive cell, and didn't keep that symmetry.", "The magnetic order is undecided, since the lowest states are too close to rank with confidence.", "The electrons with a U may settle in several states, and this is the lowest that a search found in this cell.", "The crystal comes out as a metal with its U, which suits insulators: a U favours moments, and an order of charges or orbitals that would open a gap can be missed."]}, "run_times": {"this_property": ["r²SCAN+U+rVV10 single point with electric field gradients, 2 runs (9 atoms, spin-polarised): 60 s (9×9×9 k-mesh) and 93 s (12×12×12 k-mesh) on 16 vCPUs (Intel Xeon).", "r²SCAN+U+rVV10 single point (9 atoms, 7×7×7 k-mesh, spin-polarised): 43 s on 16 vCPUs (Intel Xeon).", "Together these used 52 vCPU-minutes."]}}